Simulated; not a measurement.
{"material": "amorphous Zr₆₃Al₂₂Cu₁₅", "nominal_atomic_percent": {"Al": 22.0, "Cu": 15.0, "Zr": 63.0}, "how_its_cells_were_made": "The learned potential PET-MAD-S 1.6 cooled 6 melts of about 100 atoms (starting temperature 2200 to 2400 K) at 24 to 26 K/ps, with its pressure corrected to DFT's, to 45% of their starting temperature, and then to 300 K in a few ps. VASP, in r²SCAN at one k-point, without spin, then relaxed each glass's atoms and volume at 0 K. So fast a quench leaves more disorder than a real glass has, and the composition may really crystallise or unmix.", "cell": "Number 2 of 6. One cell's values scatter about the glass's.", "atoms_in_the_cell": {"Al": 23, "Cu": 15, "Zr": 64}, "structure": {"method": "A learned potential's quench, relaxed in r²SCAN by VASP.", "cubic_cell_side_angstrom": 12.676, "positions_angstrom": {"Al": [[4.83, 5.74, 10.85], [3.75, 0.71, 10.91], [10.15, 4.24, 10.19], [0.13, 3.09, 5.0], [5.63, 8.23, 12.26], [5.43, 8.4, 2.55], [5.73, 8.14, 9.21], [9.17, 5.58, 2.9], [6.47, 5.87, 3.17], [8.85, 11.96, 12.5], [3.0, 8.39, 0.95], [1.54, 2.43, 11.26], [5.77, 12.4, 7.11], [5.12, 0.06, 1.91], [10.72, 9.39, 2.7], [8.26, 4.59, 8.42], [3.58, 11.9, 5.42], [0.05, 9.44, 10.32], [9.42, 8.17, 6.36], [9.34, 4.96, 0.07], [0.13, 1.78, 2.57], [3.92, 2.05, 6.68], [7.86, 7.28, 8.05]], "Cu": [[2.55, 4.13, 3.98], [1.96, 9.73, 8.61], [1.08, 12.5, 5.79], [1.08, 6.86, 5.3], [1.59, 6.43, 1.38], [5.36, 1.19, 9.16], [0.91, 7.21, 9.68], [3.82, 9.06, 4.74], [2.9, 5.79, 9.21], [6.63, 5.45, 0.02], [8.87, 10.96, 3.54], [12.29, 5.14, 6.28], [10.56, 4.29, 4.68], [8.94, 2.2, 9.28], [0.61, 7.9, 12.28]], "Zr": [[1.36, 12.02, 10.64], [5.55, 5.42, 8.09], [9.36, 2.03, 12.11], [5.9, 7.6, 5.79], [0.34, 4.54, 9.24], [2.48, 1.5, 4.13], [7.78, 9.71, 10.95], [8.21, 5.56, 5.7], [6.77, 3.43, 10.49], [7.84, 6.49, 10.67], [10.51, 9.54, 12.55], [0.18, 5.13, 3.1], [12.45, 8.21, 7.48], [10.29, 2.99, 2.2], [8.25, 0.06, 5.42], [11.05, 6.97, 10.92], [8.15, 7.56, 0.89], [0.79, 8.49, 2.96], [10.04, 9.35, 8.86], [0.83, 1.96, 7.51], [6.12, 10.67, 4.49], [10.63, 12.28, 2.08], [12.06, 3.98, 12.49], [2.94, 7.35, 7.22], [0.51, 11.62, 3.31], [10.91, 10.36, 5.45], [10.58, 6.09, 8.02], [2.22, 4.55, 6.57], [3.48, 3.21, 9.23], [3.11, 8.39, 10.66], [11.29, 6.83, 1.29], [10.86, 11.68, 10.56], [4.71, 2.97, 2.51], [4.36, 3.13, 12.31], [7.05, 10.5, 1.39], [4.42, 9.87, 7.31], [3.35, 6.69, 3.82], [6.41, 0.63, 12.01], [8.22, 8.36, 3.83], [10.39, 3.05, 7.09], [1.54, 9.8, 5.73], [12.16, 0.78, 12.63], [5.65, 1.16, 4.55], [7.95, 0.71, 2.32], [4.33, 5.83, 1.07], [7.54, 10.11, 7.28], [5.19, 10.99, 9.83], [6.84, 2.46, 7.23], [4.05, 10.87, 12.51], [11.15, 7.1, 4.56], [11.71, 1.64, 9.81], [2.43, 0.57, 0.98], [10.0, 12.53, 7.68], [2.91, 12.45, 8.14], [11.2, 0.83, 4.92], [7.81, 12.51, 9.45], [0.91, 10.5, 0.44], [12.58, 11.45, 7.96], [7.29, 3.35, 1.34], [8.02, 3.04, 4.41], [3.21, 10.72, 2.77], [2.03, 3.53, 1.34], [1.92, 5.41, 11.69], [5.1, 4.34, 5.25]]}}, "density": {"method": "The volume that VASP's r²SCAN gave after the learned potential's quench.", "known_error": "Against 31 measured amorphous metals it was 3% high on average, and its root-mean-square error in a change was 9%.", "g_per_cm3": 6.04}, "resistivity": {"method": "Calculated by the Kubo–Greenwood formula, in r²SCAN without spin, by our plane-wave PAW DFT code, at 500 eV on a shifted 3×3×3 mesh. The formula's delta function is broadened to a half-width of 0.1 eV at 1/e of its height. The conductivity is averaged over the axes. The structure is VASP's relaxed one, with no thermal motion, so the temperature enters only by the Fermi function. Spin–orbit coupling, localisation beyond the cell, and a real sample's impurities, voids and surfaces are left out.", "known_error": "It narrowly missed our bar on 93 measured amorphous metals with under 40% of Mn, Fe and Co. It was about 10% low on average, and the root-mean-square error of the logarithm was 26% (32% among films), against 53% for one constant. By a split made afterwards, the 71 that are based on transition metals give 21% against 28%, with 83% of clearly different pairs in the right order, where our bar is 85%. All ten that measure over 300 µΩ cm came out at 0.4 to 0.7 of that. Only one of the 93 held nitrogen, and none was a boride or phosphide of an early transition metal.", "at_300_k_microohm_cm": 182.0, "at_other_broadenings_microohm_cm": {"0.05 eV": 183.0, "0.2 eV": 179.0, "0.4 eV": 170.0}, "notes_on_the_results": {"cautions": ["Among the checked alloys that were calculated at 100 to 200 µΩ cm, one constant did as well as this method (22%), so a small difference from another such alloy may not be real."]}}, "density_of_states": {"method": "Our sums over the same levels, in r²SCAN without spin, by our plane-wave PAW DFT code, each broadened by exp(−x²/s²) with s = 0.15 eV, and counting both spins.", "known_error": "It wasn't checked against measurements. A measured Sommerfeld coefficient is larger than the bare one, by the electrons' coupling to vibrations and spins.", "at_the_fermi_level_per_ev_and_atom": 0.87}, "run_times": ["r²SCAN ground state and Kubo–Greenwood sums in our DFT code (102 atoms): 356 s on 16 vCPUs (AMD EPYC)."]}